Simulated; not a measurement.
{"formula": "Zn2SiO4", "space_group": "I-42m", "property": "infrared spectrum", "method": {"name": "r²SCAN, from the harmonic vibrations at Γ and the Born charges", "program": "dft", "known_error": "In our tests of r²SCAN on 200 measured infrared and Raman lines of 41 crystals, half of the frequencies were within 1.6% and nine in ten within 7%, soft ones worst, but no intensity was compared with a measurement."}, "notes": ["By symmetry, the optical modes are 2A1 + 2B1, seen in Raman spectra alone; 3B2 + 5E, seen in both Raman and infrared spectra; and A2, seen in neither.", "Only a few kinds of bond are examined in naming a mode's motion, so it may also stretch others.", "The lines are at their harmonic, transverse frequencies. Stability away from Γ wasn't calculated. Intensities are areas, averaged over directions and for a mole of the formula as it's written. A relative one has the largest as 100, and is null where symmetry forbids the line. Brackets give the direction of the field that is absorbed. Only the main shares of the kinetic energy are given.", "The remaining notes are on the crystal's structure and ground state.", "The gap in r²SCAN is typically 20 to 30% too narrow, by our tests."], "caution": "Some of these results are doubtful; see the notes after them.", "structure": {"cell": {"a": 4.727, "c": 7.692}, "sites": [["Zn", "4d", 0, 0.5, 0.25], ["Si", "2a", 0, 0, 0], ["O", "8i", 0.2, 0.2, 0.1215]], "relaxed_in": "r²SCAN", "starting_structure": "a calculated one from the Alexandria database"}, "values": {"infrared_active_lines": 8, "strongest_line_cm-1": 911, "its_intensity_km_per_mol": 1177, "total_intensity_km_per_mol": 3876, "highest_polar_longitudinal_frequency_cm-1": 1000, "lines": [{"frequency_cm-1": 144, "symmetry": "B1", "relative_intensity": null, "raman_active": true, "kinetic_energy": "Zn 98%"}, {"frequency_cm-1": 178, "symmetry": "E (⊥ c)", "relative_intensity": 10, "raman_active": true, "kinetic_energy": "O 60%, Zn 36%"}, {"frequency_cm-1": 219, "symmetry": "E (⊥ c)", "relative_intensity": 4, "raman_active": true, "kinetic_energy": "Zn 78%"}, {"frequency_cm-1": 274, "symmetry": "B2 (∥ c)", "relative_intensity": 32, "raman_active": true, "kinetic_energy": "O 53%, Zn 39%", "motion": "shifts SiO₄ groups"}, {"frequency_cm-1": 371, "symmetry": "E (⊥ c)", "relative_intensity": 23, "raman_active": true, "kinetic_energy": "O 60%, Zn 24%, Si 16%", "motion": "stretches Zn–O"}, {"frequency_cm-1": 377, "symmetry": "A1", "relative_intensity": null, "raman_active": true, "kinetic_energy": "O 100%", "motion": "bends SiO₄ groups"}, {"frequency_cm-1": 459, "symmetry": "B2 (∥ c)", "relative_intensity": 6, "raman_active": true, "kinetic_energy": "O 61%, Si 37%", "motion": "bends SiO₄ groups"}, {"frequency_cm-1": 511, "symmetry": "A2", "relative_intensity": null, "raman_active": false, "kinetic_energy": "O 100%", "motion": "turns SiO₄ groups"}, {"frequency_cm-1": 544, "symmetry": "B1", "relative_intensity": null, "raman_active": true, "kinetic_energy": "O 98%", "motion": "bends SiO₄ groups"}, {"frequency_cm-1": 568, "symmetry": "E (⊥ c)", "relative_intensity": 72, "raman_active": true, "kinetic_energy": "O 79%, Si 17%", "motion": "bends SiO₄ groups"}, {"frequency_cm-1": 846, "symmetry": "A1", "relative_intensity": null, "raman_active": true, "kinetic_energy": "O 100%", "motion": "stretches Si–O symmetrically"}, {"frequency_cm-1": 891, "symmetry": "B2 (∥ c)", "relative_intensity": 81, "raman_active": true, "kinetic_energy": "O 57%, Si 43%", "motion": "stretches Si–O antisymmetrically"}, {"frequency_cm-1": 911, "symmetry": "E (⊥ c)", "relative_intensity": 100, "raman_active": true, "kinetic_energy": "O 59%, Si 41%", "motion": "stretches Si–O antisymmetrically"}]}, "ground_state": {"method": "r²SCAN", "program": "dft", "energy_above_hull_meV_per_atom": 30, "magnetic_order": "none"}, "notes_on_the_results": {"notes": ["The second strongest line, at 891 cm⁻¹, is 81% as strong as the strongest, so a small error could make them change places.", "The Born charges, as means over directions and each element's atoms, are 2.11 for Zn, 2.97 for Si and −1.80 for O. A line's dipole needn't follow from the mean Born charges, since their principal values run from −2.37 to −1.15 for O.", "The remaining notes are on the crystal's structure and ground state.", "The crystal lies 30 meV per atom above another structure of this formula, a measured one (COD 9007627) in space group R-3."]}, "run_times": {"this_property": ["r²SCAN DFPT Γ-point phonons, permittivity and Born charges with their ground state (7 atoms, 5×5×5 k-mesh, further k-points of its own for the field's response): 26 s on 4 vCPUs (Intel Xeon)."]}}